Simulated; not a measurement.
{"formula": "CsNdP4O12", "space_group": "P2_1", "property": "lattice thermal conductivity", "of": {"temperature_K": 300}, "method": {"name": "the phonons' Boltzmann equation with three-phonon, four-phonon and isotope scattering, and wave-like tunnelling between branches, on forces from r²SCAN", "program": "Our DFT code, phono3py 4.13 and FourPhonon 1.3, with our own scripts for the force constants", "known_error": "In our tests near 300 K, some in PBEsol, crystals that were too anharmonic for this method or had imaginary modes came out at 0.3 to 4 times the measured value."}, "notes": ["The crystal is taken as perfectly ordered, and any mixing of its elements on one kind of site, as in a solid solution, would usually lower the conductivity, and greatly if their masses differ widely.", "An element's sites are numbered in the order in which the structure lists them.", "Wavevectors q are in the reciprocal axes of the conventional cell.", "Our tests of these vibrations against measurement had no crystal with a partly filled 4f shell in the core.", "The remaining notes are on the crystal's structure and ground state.", "A real form can lie above another if it is made at high pressure or temperature. DFT can also misrank two forms, as r²SCAN puts rutile above anatase, and hcp Co above bcc.", "Nd is calculated as trivalent, with its 4f electrons held in the core, so their moment and levels are left out. Its PAW file is pslibrary's, regenerated with an added f projector that was set by agreement with VASP.", "The gap in r²SCAN is usually too narrow, but the 4f levels that are left out, above all Pr's and Tb's, can really lie inside a wide gap, and make the real one narrower still."], "caution": "Some of these results are doubtful; see the notes after them.", "values": {"conductivity_W_per_m_K": null}, "structure": {"cell": {"a": 7.165, "b": 9.234, "c": 8.832, "beta": 99.6}, "sites": [["Cs", "2a", 0.1704, 0.0002, 0.1759], ["Nd", "2a", 0.2989, 0.1646, 0.6973], ["P", "2a", 0.1453, 0.5369, 0.5427], ["P", "2a", 0.1927, 0.5919, 0.2267], ["P", "2a", 0.4164, 0.3915, 0.0699], ["P", "2a", 0.4405, 0.773, 0.6256], ["O", "2a", 0.0091, 0.1369, 0.8164], ["O", "2a", 0.0405, 0.1116, 0.4918], ["O", "2a", 0.1579, 0.4004, 0.632], ["O", "2a", 0.225, 0.4653, 0.1099], ["O", "2a", 0.2247, 0.5054, 0.3867], ["O", "2a", 0.2919, 0.6467, 0.6386], ["O", "2a", 0.3455, 0.702, 0.2335], ["O", "2a", 0.3466, 0.9157, 0.5937], ["O", "2a", 0.36, 0.3194, 0.9204], ["O", "2a", 0.4244, 0.9972, 0.9087], ["O", "2a", 0.4216, 0.2198, 0.4696], ["O", "2a", 0.4532, 0.2671, 0.198]], "relaxed_in": "r²SCAN", "starting_structure": "a calculated one from the Materials Project"}, "ground_state": {"method": "r²SCAN", "program": "our DFT code", "energy_above_hull_meV_per_atom": 7, "magnetic_order_without_4f_moments": "none"}, "notes_on_the_results": {"notes": ["The conductivity isn't settled, since the calculation gives its phonons a mean width of 17.7% of their frequencies, counting none as over 100%, which is too wide for the method, whose limit is 8%. That width may be the method's error, since the crystal has stiff bonds, with phonons up to 1347 cm⁻¹, and where such bonds swing, as in a molecular ion, this method can overstate four-phonon scattering. Without four-phonon scattering, whose calculated rates are unsure once they are so high, the mean width would be 5.8%. The fitted force constants give no imaginary phonon.", "The solution itself came to 0.57 W/(m K), as a mean over directions. That and the figures below may be far off, and count as no values. In our tests, crystals that were too anharmonic mostly came out at 0.4 to 0.9 times their measured conductivities, but CuI at 4 times. The force constants were fitted to the forces in 142 randomly displaced supercells, with Born charges found by perturbation theory in our DFT code with r²SCAN.", "By direction, the solution came to 0.52 W/(m K) along a, 0.62 along b and 0.57 along c, and its principal values are 0.51, 0.60 and 0.62. The lowest lies 26° from a.", "The heat capacity is 1.68 MJ/(m³ K). In displacements as large as classical thermal motion's, the cubic forces are 13% of the harmonic ones. The strongest bonds set that figure, which says little of a loosely held atom. Over all the modes, most of which carry little heat, the phonons' widths are on average 17.7% of their frequencies, and would be 5.8% without four-phonon scattering. Four-phonon collisions make 37% of the scattering of those that carry the heat.", "Half of the heat is carried by phonons below 139 cm⁻¹, and nine tenths below 559, in a spectrum that reaches 1347 and whose widest gap runs from 781 to 877. Half is carried by free paths of over 0.48 nm, in modes that hold 7.7% of the heat capacity. Half is carried by phonons that are faster than 1.0 km/s, and half by those that live longer than 0.61 ps. These medians follow whichever modes still carry the heat, so more scattering can raise them.", "By frequency, in steps of 100 cm⁻¹ from zero, the shares of the heat are 38, 21, 11, 6, 8, 8, 1, 2 and 1%, with 4% above 900. By branch, counted from the lowest at each wavevector, the first 6 carry 16, 8, 2, 2, 1 and 1%, and the other 102 together 70%.", "These are the 8 modes with the largest shares of the heat on this mesh of 125 wavevectors, each with its number of equivalent wavevectors, its frequency, speed and lifetime, and their joint share: branch 1 at q = (0, 0, 1/5), ×2, 21 cm⁻¹, 2.6 km/s, 8.4 ps, 10.3%; branch 1 at q = (1/5, 0, 0), ×2, 24 cm⁻¹, 2.4 km/s, 2.0 ps, 2.5%; branch 2 at q = (0, 0, 1/5), ×2, 23 cm⁻¹, 2.8 km/s, 1.7 ps, 2.3%; branch 2 at q = (0, 1/5, 0), ×2, 22 cm⁻¹, 2.7 km/s, 1.8 ps, 2.2%; branch 2 at q = (1/5, 0, −1/5), ×2, 29 cm⁻¹, 1.8 km/s, 2.6 ps, 1.6%; branch 2 at q = (1/5, 0, 0), ×2, 26 cm⁻¹, 2.3 km/s, 1.3 ps, 1.5%; branch 1 at q = (1/5, 0, −1/5), ×2, 27 cm⁻¹, 1.9 km/s, 2.0 ps, 1.5%; branch 3 at q = (1/5, 0, 1/5), ×2, 38 cm⁻¹, 1.8 km/s, 1.4 ps, 0.7%. The modes nearest Γ also stand for the longer waves that the mesh misses, so their shares, and those of the lowest frequencies, depend on the mesh. The four-phonon rates are sampled at random, so the lifetime and share of a mode that is scattered mostly that way can be far off.", "It would be 27% higher without four-phonon scattering, the same with one isotope of each element, and the same by relaxation times. Tunnelling between modes gives 81% of it, or 0.46 W/(m K), which is left out of the shares of the heat above. In grains of 100 nm, whose walls scatter every phonon, it is 0.57 W/(m K), or 100% as much. That includes 0.46 W/(m K) of tunnelling, which was calculated again with the walls' scattering added to the modes' widths. Of the heat in those grains, tunnelling aside, half is carried below 145 cm⁻¹ and nine tenths below 563, and the lowest three branches carry 24%. With tunnelling, the conductivity within such a grain is 0.52 W/(m K) along a, 0.62 along b and 0.56 along c. Tunnelling isn't calculated again for the mean values without four-phonon scattering and with one isotope of each element, but is held at 0.46 W/(m K).", "By the fitted force constants, the lowest optical mode at Γ is 36 cm⁻¹, with 96% of its kinetic energy on Cs; and the lowest mode of the waves that double the cell, at q = (0, 0, 1/2), is 23 cm⁻¹, with 73% of its kinetic energy on O (18% on O6) and 11% on P. Under 40 cm⁻¹ the fit can be off by tens of cm⁻¹, and can hide a weak instability. A mode can be low because its atoms are heavy, so these shares needn't show which atom is held most loosely.", "At 300 K its phonons are strongly damped. Heat then also shifts their frequencies, which is left out, and can change the value by a third or more. The widths and the four-phonon share may be too high, and the conductivity too low, since the crystal has stiff bonds, with phonons up to 1347 cm⁻¹, and where such bonds swing, as in a molecular ion, this method can overstate four-phonon scattering. The 4f levels of Nd, which scatter phonons and hold heat in a real crystal, are left out.", "In its harmonic spectrum, by frozen waves, a mode at Γ or on the zone's boundary is too soft, beside the calculation's noise, to be sure of its frequency or that it's real.", "The remaining notes are on the crystal's structure and ground state.", "The crystal lies 7 meV per atom above another structure of this formula, a measured one (COD 1541197) in space group P2_1/c."]}, "run_times": {"this_property": ["Drawing of randomly displaced supercells: 7 s on 4 vCPUs (AMD EPYC).", "Our DFT code, r²SCAN single point, 144 runs: from 7 s (108 atoms, 2 k-points) to 2.9 min (180 atoms, 4 k-points) on 16 vCPUs, summing to 66 min.", "Our DFT code, r²SCAN single point, 2 runs (108 atoms, 1 k-point): 25 to 26 s each on 4 vCPUs (Intel Xeon).", "Our DFT code, r²SCAN DFPT permittivity and Born charges with their ground state (36 atoms, 20 k-points): 4.4 min on 16 vCPUs (Intel Xeon).", "phono3py and FourPhonon, phonon Boltzmann transport with three-phonon scattering and randomly sampled four-phonon processes, after a fit of force constants to given forces (36 atoms, 125 three-phonon q-points): 28 min on 32 vCPUs (AMD EPYC).", "Together these used 34 vCPU-hours."]}}